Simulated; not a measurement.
{"subject": "Diffusion of one Pt adatom on W(110)", "series": ["Adatoms on W(110), in which the adatom changes", "Pt adatoms on metals' bcc (110) faces, in which the substrate's metal changes"], "substrate": "The cell has W₆₄ and one adatom, in 10.95 × 10.95 Å at 109°, and is 22.2 Å high. It was cut from the bcc crystal (a = 3.162 Å in r²SCAN+rVV10), with close-packed rows along x, and its lowest 32 atoms are held. The clean slab was relaxed in each semilocal method, also from one random shake, which found nothing lower by over 0.02 eV. No other reconstruction was tried, whatever the real face does.", "method": {"r²SCAN+rVV10": "Plane-wave PAW in the DFT code, with a cutoff of 570 eV (the middle of a smooth one), 3 × 3 k-points centred on Γ, Gaussian smearing of 0.15 eV extrapolated to zero, and a dipole correction. Sites and saddles were run without spin, unless a test of each found a lower magnetic state. Each site and saddle is converged to 0.03 eV/Å on DFT's own forces, and each saddle's DFT curvature along its path is negative or nearly zero, unless a doubt says otherwise. Forces had an SCF tolerance of 1e-6 eV an atom, which is looser than the default. Each energy had the default, and the program's search for lower electronic states.", "PBEsol": "Converged in the same way at its own lattice constant (-0.2%), with a cutoff of 420 eV. Its points began at r²SCAN+rVV10's, and it had no search of its own for other sites or paths.", "RPBE": "Converged in the same way at its own lattice constant (+1.1%), with a cutoff of 420 eV. Its points began at r²SCAN+rVV10's, and it had no search of its own for other sites or paths.", "search": "The learned potential PET-MAD-S v1.6.0 and then PET-OMAD-S v1.0.0, corrected to this case's 9 r²SCAN+rVV10 points, proposed the structures. From 6 unlike places it found 1 site and traced 2 paths between sites, and 2 exchanges with one surface atom, of which DFT followed the lowest if it came within about 0.6 eV of the hops. Every energy here is DFT's, but which sites a saddle joins, and the stability of each point in other directions, rest on that corrected potential. An exchange that DFT didn't follow can still end far below the adatom's lowest site.", "left_out": "The energies have no zero-point or thermal part, and no spin–orbit coupling. The cell is neutral, and the surface has no defects but those named."}, "known_errors": ["Against 87 measured barriers on flat faces, mostly of metals, r²SCAN+rVV10's median error is 26% (0.08 eV), more often too high than too low, which misses our mark of 20%. Between cases that share an adatom or a substrate and differ by over 0.1 eV, it has the right order in 169 of 186 pairs, with a mean error of 47% of the mean difference. The measurements have errors too, and those of different laboratories sometimes differ severalfold. On the 67 that all three have, the median errors are 25% in r²SCAN+rVV10, 26% in PBEsol and 19% in RPBE.", "Against 26 measured adsorption energies of metal atoms, nearly all on metals, r²SCAN+rVV10's median error is 26% (0.53 eV; always guessing the measured median gives 15%), and it binds too strongly in 21. That misses our mark of 10%.", "A harder search from other starts, begun on another potential, was made for 24 random cases of this sort. It changed none of 31 barriers by over 0.03 eV, and 2 more had a value in only one of the searches. Rearranged structures are only met by chance, and it met one over 0.1 eV below the usual search's lowest in 1 of those cases. In one its lowest site was 1.6 eV (20%) higher.", "In 15 random cases on flat metals, two more layers with a finer k-mesh and more vacuum changed barriers by a mean of 0.01 eV (2% of their mean size) and at most 0.03 eV, and adsorption energies by a mean of 0.04 eV (1% or less of their mean size) and at most 0.14 eV. In 1 case the larger cell gave no barrier. In one more the two cells' lowest sites were unlike structures, 2.8 eV apart.", "In 11 random cases on flat metals, a wider cell changed barriers by a mean of 0.01 eV (3% of their mean size) and at most 0.07 eV, and adsorption energies by a mean of 0.04 eV (1% of their mean size) and at most 0.11 eV. In one more the two cells' lowest sites were unlike structures, 1.1 eV apart."], "meanings": "An adsorption energy is from the clean slab and the free atom, and is negative where the atom binds. A barrier for hopping is the highest saddle on the lowest route that was found from the adatom's lowest site to a copy of it, less that site's energy. A structure counts as rearranged, and not as a site, if an atom of the slab has left its place, or if the adatom lies over 2 Å below where it would touch the slab from above (by covalent radii).", "energies_eV": {"barrier for hopping, in the easiest direction": {"r²SCAN+rVV10": 0.647, "PBEsol": 0.636, "RPBE": 0.55}, "adsorption energy": {"r²SCAN+rVV10": -6.948, "PBEsol": -7.154, "RPBE": -5.943}}, "agreement_between_methods": ["The barrier for hopping spans 0.097 eV among these 3 methods, or 16% of their mean size.", "The adsorption energy spans 1.211 eV among these 3 methods, or 18% of their mean size.", "They agree on the sign of each energy that more than one of them gives."], "rates_per_second": {"about": "At 25, 100, 250 and 400 °C, for crossing one copy of that saddle from the site that its barrier counts from, by transition-state theory with no tunnelling or recrossing. Every method takes r²SCAN+rVV10's prefactors, which treat the adatom alone, on a held slab, as a quantum harmonic oscillator. The prefactors haven't been checked against measurements, and an error of 0.1 eV in a barrier changes a rate 49-fold at 25 °C and 5.6-fold at 400 °C.", "hopping, in the easiest direction": {"prefactor": "6.8e11, 6.8e11, 6.8e11, 6.8e11 (from vibrations of 0.7, 2.7 and 4.5 THz at the site, and 2.6 and 4.7 THz across the saddle)", "r²SCAN+rVV10": "7.8e0, 1.2e3, 4.0e5, 9.7e6", "PBEsol": "1.2e1, 1.7e3, 5.1e5, 1.2e7", "RPBE": "3.4e2, 2.5e4, 3.4e6, 5.2e7", "fastest_over_slowest": "44, 20, 8.6, 5.3"}}, "routes_in_r²SCAN+rVV10": {"barrier for hopping, in the easiest direction": "Routes of this height span the whole plane. On the corrected potential one of them has 1 move, of 2.7 Å, and advances by (2.7, 0.0) Å."}, "sites_and_saddles_in_r²SCAN+rVV10": {"lowest site": {"place": "a long bridge (the lattice's own site)", "nearest_neighbours_A": "2 W at 2.52, 1 W at 2.88, 1 W at 2.89", "height_over_the_clean_slab's_outermost_atom_A": 1.9, "most_displaced_atom_of_the_slab": "W, by 0.10 Å", "adatom's_Bader_charge_e": -0.81, "adatom's_Hirshfeld_moment_muB": 0.0, "change_in_the_work_function_eV": -0.22, "atoms_around_the_adatom_A": "Pt 0.00 0.00 0.00; W 0.96 1.37 -1.88; W -0.97 -1.37 -1.88; W 1.81 -1.28 -1.85; W -1.81 1.28 -1.85; W 0.00 0.00 -4.05"}, "saddle of the hop": {"energy_over_the_lowest_site_eV": 0.647, "place": "a short bridge", "nearest_neighbours_A": "2 W at 2.46", "height_over_the_clean_slab's_outermost_atom_A": 2.0, "most_displaced_atom_of_the_slab": "W, by 0.08 Å", "adatom's_Bader_charge_e": -0.76, "adatom's_Hirshfeld_moment_muB": 0.0, "change_in_the_work_function_eV": -0.19, "adatom's_rough_share_of_the_motion_along_the_path": 0.95, "atoms_around_the_adatom_A": "Pt 0.00 0.00 0.00; W 0.47 -1.37 -1.99; W -0.47 1.37 -1.99; W 2.29 1.29 -1.97; W -2.29 -1.29 -1.97; W 3.20 -1.30 -1.99; W -3.20 1.30 -1.99"}}, "clean_surface": {"work_function_eV": {"r²SCAN+rVV10": 4.98, "PBEsol": 4.91, "RPBE": 4.67}, "top_layer's_d_band_centre_from_the_Fermi_level_eV": {"r²SCAN+rVV10": {"W": 0.0}}}, "free_atom": {"moment_muB": {"r²SCAN+rVV10": 2.0, "PBEsol": 2.0, "RPBE": 2.0}, "has_fractional_occupations_in": ["PBEsol"]}, "run_times": ["r²SCAN+rVV10 relaxation of a bulk metal in the DFT code (1 atoms): 9 s on 8 vCPUs (AMD EPYC).", "r²SCAN+rVV10 relaxation of a clean slab (64 atoms): 432 s on 16 vCPUs (AMD EPYC).", "search for sites and paths on the learned potential PET-MAD-S v1.6.0 (65 atoms): 217 s on 8 vCPUs (Intel Xeon).", "r²SCAN+rVV10 single points that steer the search in the DFT code, 3 runs (65 atoms): 95 to 560 s each on 16 vCPUs (AMD EPYC, Intel Xeon).", "search for sites and paths on the learned potential PET-OMAD-S v1.0.0, corrected to the DFT points so far, 3 runs (65 atoms): 98 to 149 s each on 8 vCPUs (AMD EPYC).", "r²SCAN+rVV10 points that settle a minimum, and its search for lower states, in the DFT code (65 atoms): 674 s on 16 vCPUs (AMD EPYC).", "r²SCAN+rVV10 points that settle a saddle, and its search for lower states, in the DFT code (65 atoms): 999 s on 16 vCPUs (AMD EPYC).", "r²SCAN+rVV10 single point of a clean slab, with the search for lower states, in the DFT code (64 atoms): 487 s on 16 vCPUs (AMD EPYC).", "r²SCAN+rVV10 states of a free atom in the DFT code (1 atoms): 323 s on 8 vCPUs (AMD EPYC).", "r²SCAN+rVV10 single points for the adatom's vibrations in the DFT code, 2 runs (65 atoms): 421 to 447 s each on 16 vCPUs (Intel Xeon 6975P-C).", "PBEsol relaxation of a bulk metal in the DFT code (1 atoms): 8 s on 8 vCPUs (AMD EPYC).", "PBEsol relaxation of a clean slab, 2 runs (64 atoms): 22 to 196 s each on 16 vCPUs (AMD EPYC).", "PBEsol single point of a clean slab, with the search for lower states, in the DFT code (64 atoms): 198 s on 16 vCPUs (AMD EPYC).", "PBEsol states of a free atom in the DFT code (1 atoms): 16 s on 8 vCPUs (AMD EPYC).", "PBEsol points that settle a minimum, and its search for lower states, in the DFT code (65 atoms): 314 s on 16 vCPUs (Intel Xeon 6975P-C).", "PBEsol points that settle a saddle, and its search for lower states, in the DFT code (65 atoms): 386 s on 16 vCPUs (Intel Xeon 6975P-C).", "RPBE relaxation of a bulk metal in the DFT code (1 atoms): 7 s on 8 vCPUs (AMD EPYC).", "RPBE relaxation of a clean slab, 2 runs (64 atoms): 18 to 209 s each on 16 vCPUs (AMD EPYC).", "RPBE single point of a clean slab, with the search for lower states, in the DFT code (64 atoms): 231 s on 16 vCPUs (AMD EPYC).", "RPBE states of a free atom in the DFT code (1 atoms): 24 s on 8 vCPUs (AMD EPYC).", "RPBE points that settle a minimum, and its search for lower states, in the DFT code (65 atoms): 488 s on 16 vCPUs (Intel Xeon Platinum 8488C).", "RPBE points that settle a saddle, and its search for lower states, in the DFT code (65 atoms): 285 s on 16 vCPUs (AMD EPYC)."]}